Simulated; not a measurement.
{"formula": "CoSO4", "space_group": "I-4", "property": "relaxed structure and formation energy", "method": {"name": "r²SCAN+U (U = 2.3 eV on Co)", "program": "dft", "known_error": "On oxides and halides with a U in our tests, it missed measured formation enthalpies by 0.03 eV per atom and volumes by 1% on average. Its competing phases and elements may have used any of our builds. Put on one zero, their energies agreed within 0.13 meV per atom in nine of ten, but about one magnetic run in fifty ended in another state."}, "notes": ["The hull is built from a list of measured and predicted phases of these elements, in the same method. Most of those were relaxed by a learned potential and then loosely by DFT, which in a few left the potential's cell as it was.", "The energies of the metals with a U, and of O₂, F₂ and Cl₂, each have a shift that is fitted to measured formation enthalpies.", "The formation energy is relative to Co's fitted energy, orthorhombic S₈ and O₂'s fitted energy.", "Its gap is called direct or indirect in the zone of the magnetic cell, which is twice as large as the crystal's primitive cell and folds its bands.", "In our tests on oxides, the gap in r²SCAN with a U missed measured ones by 0.5 eV on average, and was about as often too wide as too narrow.", "r²SCAN+U can choose the wrong magnetic order, or give one to a crystal that really has none."], "caution": "Some of these results are doubtful; see the notes after them.", "structure": {"cell": {"a": 5.022, "c": 7.3}, "sites": [["Co", "2a", 0, 0, 0], ["S", "2c", 0, 0.5, 0.25], ["O", "8g", 0.1958, 0.3549, 0.364]], "relaxed_in": "r²SCAN+U (U = 2.3 eV on Co)", "before_relaxation": {"source": "a calculated one from the Open Quantum Materials Database", "space_group": "I-4", "cell": {"a": 4.549, "c": 7.344}, "sites": [["Co", "2a", 0, 0, 0], ["S", "2c", 0, 0.5, 0.25], ["O", "8g", 0.1879, 0.3051, 0.3633]]}}, "values": {"formation_energy_eV_per_atom": -1.504, "energy_above_hull_meV_per_atom": 49, "band_gap_eV": 4.05, "gap_is_direct": false, "least_direct_gap_eV": 4.12, "density_g_per_cm3": 2.8, "volume_Å3_per_atom": 15.34, "magnetic_order": "antiferromagnetic", "kind_of_order_is_decided_in_this_method": true, "net_moment_μB_per_formula_unit": 0.0, "dimensions_of_bonding": 3, "is_polar": false, "nearest_neighbours_Å": {"S–O": 1.48, "Co–O": 1.96}, "neighbours": {"Co": "4 O at 1.96 Å [CoO₄ tetrahedron, angles 105 to 119°]", "S": "4 O at 1.48 Å", "O": "1 S at 1.48 Å and 1 Co at 1.96 Å (S–O–Co 128°)"}, "lowest_mixture_of_other_formulas": [{"formula": "CoS2O7", "space_group": "P-1", "share_of_atoms": 0.833, "formation_energy_eV_per_atom": -1.473, "structure_is_from": "our own calculations"}, {"formula": "CoO", "space_group": "P6_3mc", "share_of_atoms": 0.167, "formation_energy_eV_per_atom": -1.233, "structure_is_from": "the Materials Project"}], "energy_above_that_mixture_meV_per_atom": -71}, "measured": ["Measured on CoSO4 (phase not stated): density 3.7 g/cm³.", "Measured on CoSO4 (H0_9 type, Pnma): density 3.71 g/cm³.", "Measured on CoSO4 (phase not stated): density 3.71 g/cm³ (298 K).", "Measured on CoSO4 (phase not stated): formation enthalpy -888.3 kJ/mol (298 K).", "Measured on CoSO4 (Cmcm): formation enthalpy -888 kJ/mol, or -1.534 eV/atom (powder, 298.15 K, calorimetry).", "Measured on CoSO4 (orthorhombic): formation enthalpy -868.2 kJ/mol (298 K).", "Measured on CoSO4 (Pnma): volume 11.45 Å³/atom (diffraction)."], "notes_on_the_results": {"notes": ["DFT reaches this structure both by itself and after a learned potential has taken the relaxation's first steps. No distortion of lower symmetry was looked for, except any that an order of spins or orbitals brings, so the crystal may be unstable against one.", "Through its 4 O, Co shares corners with 4 S. Through its 4 O, S shares corners with 4 Co.", "The crystal lies 49 meV per atom above another structure of this formula, one from the Materials Project in space group Cmcm. That structure has a formation energy of −1.553 eV per atom and 11.2 Å³ per atom, and is listed with 12 atoms in its primitive cell. On its own mesh of k-points, that structure's gap is 3.7 eV in r²SCAN+U (a full calculation may find another magnetic order, and a gap that differs by about 1 eV). The Materials Project or the COD lists a sample in that space group.", "The CoO in the mixture lies 4 meV per atom below its usual form, which is in space group Fm-3m (COD 1533087).", "Occupations of the d shells' natural orbitals, out of 1 for each spin, with U = 2.3 eV on Co: Co, majority 1.00 × 2, 0.99 × 3 and minority 0.99 × 2, 0.09, 0.08 × 2.", "The electrons with a U may settle in several states, and this is the lowest that a search found in this cell."]}, "run_times": {"relaxation_and_ground_state": ["The learned potential PET-OMat, first guess at the structure, which DFT may not use (6 atoms): 10 s on 4 vCPUs (AMD EPYC).", "r²SCAN+U single point, 20 runs (spin-polarised): from 6 s (6 atoms, 5×5×5 k-mesh) to 39 s (12 atoms, 216 k-points) on 4 vCPUs, summing to 5.9 min.", "r²SCAN+U single point, 2 runs (12 atoms, spin-polarised, light settings): 7 s (216 k-points) and 34 s (256 k-points) on 16 vCPUs.", "r²SCAN+U search for the lowest filling of the orbitals, 3 runs (spin-polarised, light settings): from 14 s (12 atoms, 18 k-points) to 15 s (6 atoms, 32 k-points) on 4 vCPUs (Intel Xeon), summing to 44 s.", "r²SCAN+U relaxation, 3 runs (6 atoms, spin-polarised): from 15 s (4×4×4 k-mesh, 2 steps) to 29 s (5×5×5 k-mesh, 6 steps) on 4 vCPUs (Intel Xeon), summing to 62 s.", "r²SCAN+U single point (6 atoms, 5×5×5 k-mesh, light settings): 11 s on 4 vCPUs (Intel Xeon).", "r²SCAN+U single point with band energies, 2 runs (12 atoms, 216 k-points, spin-polarised): 13 s (bands at 8 k-points) and 17 s (bands at 47 k-points) on 16 vCPUs (Intel Xeon).", "Together these used 51 vCPU-minutes."]}}